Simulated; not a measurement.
{"title": "Zr dissolved in TiAl₃", "series": ["Guests in TiAl₃, on the Al site", "Guests in TiAl₃, on the Ti site", "Zr in intermetallic compounds, on a host atom's site"], "method": "Plane-wave PAW DFT in our DFT code, in a neutral periodic cell of the ideal crystal, of fixed size, at 0 K, with no zero-point energy or spin–orbit coupling. The learned potential PET-MAD-S 1.6 proposed starting structures, and gives none of the values. r²SCAN relaxed them with quicker settings: a 2×2×2 k-mesh, a smearing of 0.2 eV, coarser grids, larger cores for a host's late metals, and plane waves that fade out around 390 eV. r²SCAN's energies are single points at those structures, on a 6×6×5 mesh (interpolated from a coarser one) with that cutoff at 390 eV and a search for lower electronic and magnetic states, and are extrapolated from a smearing of 0.1 eV to none. PBEsol, RPBE and optB86b-vdW gave single points on the coarse mesh, with spin only where r²SCAN has moments and with those structures stretched to each one's own lattice, and take r²SCAN's correction for the mesh.", "definitions": "A solution energy is that of putting one guest atom in the crystal, and is positive where that costs energy. The guest comes from hexagonal close-packed Zr. A removed host atom goes to a reservoir at either of two limits. Each is where the host meets that pure element (hexagonal close-packed Ti; face-centred cubic Al) or, if that comes first, where the other element's vacancies cost nothing. Each method has its own limits, which are named as in r²SCAN. These are outer bounds, which ignore antisites, the host's other compounds and any that the guest would form. A relaxation volume is by how much the defect would swell the crystal at a fixed shape (which the bulk modulus also assumes), from the cell's pressure. The strain energy is roughly what that swelling would take off the solution energy, and hasn't been taken off. A route's highest saddle includes the making of any vacancy, and so is its activation energy in equilibrium, along its easiest direction. Routes and sites that aren't listed aren't compared, and may be lower.", "known_errors": "These solution energies haven't been checked against measurements. In compounds, activation energies were on average 51% off the measured ones, and 9 of 10 were too high. That misses our mark for the values. In tests, a final mesh 1.6 times as dense moved 9 solution energies by 0.03 eV on average (0.9% of their size, and 0.06 eV at most). Cells of twice the size moved 15 solution energies by 0.05 eV on average (1.4% of their size, and 0.19 eV at most). VASP in our DFT code's place moved 9 solution energies by 0.01 eV on average (0.3% of their size, and 0.03 eV at most).", "doubts": ["Some of these results are doubtful; see the notes after them."], "host": {"name": "TiAl₃", "structure": "TiAl₃ type", "space_group": "I4/mmm (139)", "r²SCAN lattice constants, Å": [3.825, 3.825, 8.56], "r²SCAN bulk modulus, GPa": 115, "supercell": "108 sites, at least 11.48 Å from their images", "formation energy, eV per atom": {"r²SCAN": -0.44, "PBEsol": -0.4, "RPBE": -0.39, "optB86b-vdW": -0.4}, "r²SCAN mean Bader charges, e": {"Ti": 0.9, "Al": -0.3}, "r²SCAN chemical potentials, in eV from the pure elements'": {"Ti-rich": {"Ti": 0.0, "Al": -0.58}, "Al-rich": {"Ti": -1.74, "Al": 0.0}}}, "sites": {"on the Ti site": {"solution energy, eV": {"against pure Ti": {"r²SCAN": -0.07, "PBEsol": -0.12, "RPBE": -0.12, "optB86b-vdW": -0.12}, "Ti-rich": {"r²SCAN": -0.07, "PBEsol": -0.12, "RPBE": -0.12, "optB86b-vdW": -0.12}, "Al-rich": {"r²SCAN": -1.81, "PBEsol": -1.74, "RPBE": -1.68, "optB86b-vdW": -1.73}}, "agreement": "r²SCAN, PBEsol, RPBE and optB86b-vdW put its value against pure Ti from -0.12 to -0.07 eV, a spread of 71% of r²SCAN's value.", "in r²SCAN": {"guest's nearest atoms' distances, Å": {"Al": [2.76, 2.76, 2.76, 2.76, 2.91, 2.91, 2.91, 2.91, 2.91, 2.91, 2.91, 2.91]}, "guest's Bader charge, e": 0.76, "guest's Bader volume, Å³": 16.1, "guest's moment, μB": 0.0, "relaxation volume, Å³": 7.5, "those distances in the perfect crystal, Å": {"Al": [2.71, 2.71, 2.71, 2.71, 2.87, 2.87, 2.87, 2.87, 2.87, 2.87, 2.87, 2.87]}, "guest's distance from the site, Å": 0.0, "largest move of a host atom, Å": 0.06, "strain energy of the fixed cell, eV": 0.01, "atoms around the guest (x y z from it, Å)": "Al 1.95 -1.95 0.00; Al -1.95 -1.95 0.00; Al -1.95 1.95 0.00; Al 1.95 1.95 0.00; Al 0.00 -1.93 2.17; Al 1.93 0.00 2.17; Al 0.00 1.94 2.17; Al 0.00 -1.93 -2.17; Al -1.94 0.00 2.17; Al -1.93 0.00 -2.17; Al 0.00 1.94 -2.17; Al 1.93 0.00 -2.17"}}, "on the Al site": {"solution energy, eV": {"against pure Al": {"r²SCAN": 0.51, "PBEsol": 0.47, "RPBE": 0.46, "optB86b-vdW": 0.45}, "Ti-rich": {"r²SCAN": -0.07, "PBEsol": -0.07, "RPBE": -0.06, "optB86b-vdW": -0.09}, "Al-rich": {"r²SCAN": 0.51, "PBEsol": 0.47, "RPBE": 0.46, "optB86b-vdW": 0.45}}, "agreement": "r²SCAN, PBEsol, RPBE and optB86b-vdW put its value against pure Al from 0.45 to 0.51 eV, a spread of 12% of r²SCAN's value.", "in r²SCAN": {"guest's nearest atoms' distances, Å": {"Ti": [2.82, 2.82, 2.83, 2.83], "Al": [2.9, 2.9, 2.9, 2.9, 2.91, 2.91, 2.91, 2.91]}, "guest's Bader charge, e": 0.57, "guest's Bader volume, Å³": 17.2, "guest's moment, μB": 0.0, "relaxation volume, Å³": 9.1, "those distances in the perfect crystal, Å": {"Ti": [2.71, 2.71, 2.71, 2.71], "Al": [2.87, 2.87, 2.87, 2.87, 2.87, 2.87, 2.87, 2.87]}, "guest's distance from the site, Å": 0.0, "largest move of a host atom, Å": 0.12, "strain energy of the fixed cell, eV": 0.02, "atoms around the guest (x y z from it, Å)": "Ti -2.00 -2.00 0.00; Ti 2.00 2.00 0.00; Ti 2.00 -2.00 0.00; Ti -2.00 2.00 0.00; Al 0.00 -1.96 -2.14; Al 0.00 1.96 -2.14; Al -1.96 0.00 -2.14; Al 1.96 0.00 -2.15; Al 0.00 1.96 2.15; Al 0.00 -1.96 2.15; Al 1.96 0.00 2.15; Al -1.96 0.00 2.15", "each Wyckoff site's energy over the lowest, with the quicker settings, eV": [["2b", 0.0], ["4d", 0.92]]}}}, "compared": {"Ti-rich": {"lowest of these sites": {"r²SCAN": "Ti site", "PBEsol": "Ti site", "RPBE": "Ti site", "optB86b-vdW": "Ti site"}, "each route's highest saddle over the guest on its lowest site, eV": {"by Al vacancies": {"r²SCAN": 3.05, "PBEsol": 3.07, "RPBE": 2.77, "optB86b-vdW": 2.86}}}, "Al-rich": {"lowest of these sites": {"r²SCAN": "Ti site", "PBEsol": "Ti site", "RPBE": "Ti site", "optB86b-vdW": "Ti site"}, "each route's highest saddle over the guest on its lowest site, eV": {"by Al vacancies": {"r²SCAN": 5.96, "PBEsol": 5.77, "RPBE": 5.36, "optB86b-vdW": 5.55}}}}, "notes_on_the_results": {"doubts": ["The route by Al vacancies has doubts, which its own record lists."]}, "run_times": ["r²SCAN relaxation of the perfect supercell, in our DFT code (108 atoms): 36 s on 16 vCPUs (AMD EPYC).", "r²SCAN single points at the full cutoff, on the fine mesh with a search for lower electronic states, and on the coarse mesh, in our DFT code, 3 runs (108 atoms): 503 to 891 s each on 16 vCPUs (AMD EPYC, Intel Xeon).", "single points in PBEsol, RPBE, optB86b-vdW, in our DFT code, 3 runs (108 atoms): 72 to 1,126 s each on 8 vCPUs (AMD EPYC, Intel Xeon).", "relaxations of a reference crystal or molecule in each functional, in our DFT code, 8 runs (1 to 4 atoms): 5 to 43 s each on 8 vCPUs (AMD EPYC, Intel Xeon).", "a search for single sites' forms with the learned potential PET-MAD-S 1.6, which only proposes structures, 2 runs (108 atoms): 94 to 124 s each on 4 vCPUs (AMD EPYC).", "r²SCAN relaxations of one site, in our DFT code, 2 runs (108 atoms): 53 to 165 s each on 8 vCPUs (AMD EPYC, Intel Xeon)."]}